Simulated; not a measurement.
{"formula": "Cs2PtI6", "space_group": "Fm-3m", "property": "Seebeck coefficient against doping and temperature", "of": {"carriers": "electrons"}, "method": {"name": "Boltzmann equation at a constant relaxation time, on HSE06's bands with spin–orbit coupling, as our own script fitted them to its levels and r²SCAN's", "program": "The DFT code and BoltzTraP2 26.3.1", "known_error": "In our tests on 16 doped crystals with gaps under 1 eV in r²SCAN, it missed 66 measured coefficients by 20 μV/K in the median, and nine in ten by under 70."}, "notes": ["BoltzTraP2 interpolated the bands from 61 k-points that symmetry leaves distinct, and misses further points near the edges by about 2 meV.", "Each mass is that of one parabolic band with as many electrons and the same conductivity or Seebeck coefficient. Those are of the electrons alone, and count the undoped crystal's own among them.", "While one sign of carrier conducts, the coefficient depends on how the relaxation time changes with energy, and not on its length. The second set of values has scattering in proportion to the density of states, which in doped crystals missed measurements by more, nearly always falling short, and sometimes had the wrong sign.", "The highest power factor is sought among the dopings of 10¹⁷ to 10²¹ per cm³ that give the coefficient the carriers' own sign, and leave the Fermi level within 0.5 eV of the gap.", "Doping only moves the Fermi level in the static crystal's bands, which is crude at 10²¹ per cm³. Phonon drag and polarons are left out, and whether the crystal can be so doped or so heated isn't calculated."], "caution": "Some of these results are doubtful; see the notes after them.", "values": {"net_doping_per_cm3": [1e+18, 1e+19, 1e+20, 1e+21], "seebeck_coefficient_microvolt_per_K": {"300 K": [-460, -266, -102, -23], "600 K": [-552, -355, -171, -44], "900 K": [-559, -407, -217, -62]}, "seebeck_coefficient_with_scattering_by_density_of_states_microvolt_per_K": {"300 K": [-407, -216, -65, 4], "600 K": [-496, -300, -120, -7], "900 K": [-534, -349, -160, -21]}, "conductivity_over_relaxation_time_1e18_per_ohm_m_s": {"300 K": [0.072, 0.72, 6.8, 46], "600 K": [0.067, 0.66, 6.3, 43], "900 K": [0.068, 0.6, 5.8, 40]}, "undoped_seebeck_coefficient_microvolt_per_K": {"600 K": -507, "900 K": -356}, "undoped_seebeck_coefficient_with_scattering_by_density_of_states_microvolt_per_K": {"600 K": -860, "900 K": -588}, "undoped_conductivity_over_relaxation_time_1e18_per_ohm_m_s": {"600 K": 0.00048, "900 K": 0.026}, "undoped_carriers_of_each_sign_per_cm3": {"600 K": 5600000000000000.0, "900 K": 3.3e+17}, "fermi_level_above_the_conduction_band_bottom_eV": {"300 K": [-0.07, -0.01, 0.09, 0.37], "600 K": [-0.2, -0.08, 0.06, 0.36], "900 K": [-0.35, -0.18, 0.02, 0.35]}, "conductivity_mass_in_electron_masses": {"300 K": [0.39, 0.39, 0.42, 0.62], "600 K": [0.42, 0.42, 0.44, 0.65], "900 K": [0.47, 0.47, 0.49, 0.7]}, "seebeck_mass_in_electron_masses": {"300 K": [0.77, 0.77, 0.79, 0.77], "600 K": [0.79, 0.79, 0.8, 0.74], "900 K": [0.8, 0.8, 0.8, 0.7]}, "highest_power_factor_over_relaxation_time_1e10_W_per_m_K2_s": {"300 K": 7.3, "600 K": 19, "900 K": 30}, "doping_at_that_power_factor_per_cm3": {"300 K": 6e+19, "600 K": 1e+20, "900 K": 2e+20}, "seebeck_coefficient_at_that_power_factor_microvolt_per_K": {"300 K": -136, "600 K": -144, "900 K": -157}, "gap_of_these_bands_eV": 1.04}, "structure": {"cell": {"a": 11.329}, "sites": [["Cs", "8c", 0.25, 0.25, 0.25], ["Pt", "4a", 0, 0, 0], ["I", "24e", 0.2378, 0, 0]], "relaxed_in": "r²SCAN+rVV10", "starting_structure": "a measured one from the Crystallography Open Database"}, "ground_state": {"method": "r²SCAN+rVV10", "program": "dft", "energy_above_hull_meV_per_atom": 0, "magnetic_order": "none"}, "notes_on_the_results": {"notes": ["The bands are r²SCAN's, corrected by a fit to HSE06's own levels at 45 k-points. Near the edges the fit misses a point that is left out of it by about 14 meV, on average.", "The bands have a gap of 1.04 eV, against a gap of 0.50 eV in r²SCAN with spin–orbit coupling.", "Within 0.3 eV of their bottom, the conduction bands have minima at X (3 valleys). Near the valence band's top the fit misses one of HSE06's own levels by 33 meV. Valleys with a barrier of under 15 meV between them count as one.", "The undoped crystal's own electrons and holes change the coefficient by 10 μV/K or more up to 10¹⁸ per cm³ at 900 K, and the second set's often at heavier doping and lower temperature too. Those values hang on the gap, and on giving electrons and holes the same relaxation time.", "The undoped values hang on the gap, and the coefficient above all on the assumption that electrons and holes have the same relaxation time. At 600 K they hold only for a perfect crystal, since a real one's defects can outnumber so few carriers. At 600 K the coefficient can be tens of μV/K off, since the sums count no state over 18 kT from the Fermi level. At 300 K the gap is too wide for the sums to give them.", "The remaining notes are on the crystal's structure and ground state.", "Learned potentials relaxed some other structures of this formula and put them higher, and DFT didn't calculate them, so one may still be lower.", "In our tests on compounds of Rh, Ir, Pd, Pt or Au with oxygen or a halogen, so narrow a gap in r²SCAN+rVV10 was typically 45 to 65% narrower than HSE06's, which may itself be too wide."]}, "run_times": {"this_property": ["r²SCAN single point, 2 runs (9 atoms): 7 s (3×3×3 k-mesh) and 10 s (5×5×5 k-mesh) on 4 vCPUs (AMD EPYC).", "r²SCAN single point with band energies, 3 runs (9 atoms, 4×4×4 k-mesh): from 11 s (bands at 11 k-points) to 18 s (bands at 33 k-points) on 4 vCPUs (AMD EPYC), summing to 41 s.", "r²SCAN+SOC single point with band energies, 3 runs (9 atoms, 4×4×4 k-mesh): from 11 s (bands at 10 k-points) to 25 s (bands at 57 k-points) on 16 vCPUs, summing to 53 s.", "r²SCAN+SOC single point with band energies, 2 runs (9 atoms, 4×4×4 k-mesh): 23 s (bands at 3 k-points) and 40 s (bands at 4 k-points) on 4 vCPUs (Intel Xeon).", "Gaussian-process model of a hybrid's correction to the bands, 4 runs: 2 s each on 4 vCPUs (AMD EPYC), summing to 8 s.", "HSE06+SOC single point with band energies, 3 runs (9 atoms, 2×2×2 k-mesh, light settings): from 92 s (bands at 12 k-points) to 1.8 min (bands at 18 k-points) on 16 vCPUs (AMD EPYC), summing to 5.0 min.", "BoltzTraP2, band interpolation and Boltzmann transport (9 atoms, 9 bands, 61 irreducible k-points): 5 s on 4 vCPUs (AMD EPYC).", "BoltzTraP2, band interpolation and search for valleys (9 atoms, 9 bands, 61 irreducible k-points): 3 s on 4 vCPUs (AMD EPYC).", "Together these used 1.7 vCPU-hours."]}}